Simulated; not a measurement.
{"formula": "Rb2(PF6)F2", "space_group": "C2/m", "property": "magnetic ground state among collinear orders", "method": {"name": "r²SCAN", "program": "dft", "known_error": "On insulators without a U in our tests, it told rightly whether a magnet has a net moment or is an antiferromagnet in 124 of 135, missed measured ordered moments by 0.4 μB on average, and gave an order to 9 of 22 that really have none. Its competing phases and elements may have used any of our builds. Put on one zero, their energies agreed within 0.13 meV per atom in nine of ten, but about one magnetic run in fifty ended in another state."}, "notes": ["The moments are spins alone, and a site's is that within a sphere whose radius is about 0.4 of its atom's shortest bond.", "A label such as F2 counts that element's sites, in the structure's order.", "Where the moments lie on non-metals, the gap in r²SCAN can be far narrower than a hybrid functional's."], "caution": "Some of these results are doubtful; see the notes after them.", "structure": {"cell": {"a": 10.668, "b": 7.884, "c": 4.865, "beta": 103.92}, "sites": [["Rb", "4i", 0.3209, 0, 0.5604], ["P", "2a", 0, 0, 0], ["F", "4i", 0.1081, 0, 0.8183], ["F", "4i", 0.4353, 0, 0.1153], ["F", "8j", 0.0804, 0.145, 0.2055]], "relaxed_in": "r²SCAN", "starting_structure": "a calculated one from the Alexandria database"}, "values": {"magnetic_order": "ferromagnetic", "kind_of_order_is_decided_in_this_method": false, "net_moment_μB_per_formula_unit": 1.0, "magnetisation_T": 0.059, "site_moments_μB": {"F2": 0.48}, "list_of_orders": [{"order": "spins opposed in none of the F2–F2 pairs at 3.66 Å and half at 5.50 Å", "energy_meV_per_magnetic_atom": 0.0}, {"order": "parallel spins", "energy_meV_per_magnetic_atom": 0}, {"order": "spins opposed in none of the F2–F2 pairs at 3.66 Å and all at 5.50 Å", "energy_meV_per_magnetic_atom": 0.0}, {"order": "spins opposed in all of the F2–F2 pairs at 3.66 Å and half at 5.50 Å", "energy_meV_per_magnetic_atom": 0.2}]}, "ground_state": {"method": "r²SCAN", "program": "dft", "energy_above_hull_meV_per_atom": 62}, "notes_on_the_results": {"notes": ["By their coarse meshes of k-points, the list's energies can be several meV off.", "The lowest orders that were compared lie within 1 meV per magnetic atom of each other, so in this method the crystal would order only below about 10 K, if at all, unless other pairs of spins couple more strongly.", "The magnetic order is undecided, since the lowest states are too close to rank with confidence. One of them has opposed spins and no net moment, and the values are for another.", "This is the lowest state found from 13 collinear starts. The list's distances and energies, per magnetic atom, are from rougher runs with fewer k-points, on the structure relaxed from parallel spins. With the full k-points, and relaxed only where that promised a gain, the best other state lies within 0.1 meV per magnetic atom of it. The list leaves out further states, from +0.2 up. The atoms that count as magnetic here are 1/4 of the F."]}}